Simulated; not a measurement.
{"formula": "Mg2GaGe", "space_group": "P2_1/m", "property": "plasma frequency and Fermi velocity", "method": {"name": "r²SCAN", "program": "The DFT code and BoltzTraP2 26.3.1", "known_error": "In our tests on 28 metals, its plasma frequencies missed the measured ones by 13% in the median and were mostly too high, most of all in the magnets Fe and FeSn, at 1.7 and 2.6 times the measured."}, "notes": ["BoltzTraP2 interpolated the bands from 944 irreducible k-points. The sums over the Fermi surface are at 300 K, without spin–orbit coupling. The plasma frequency is Drude's, unscreened. All electrons are taken to have one mean free path λ, which isn't calculated. Correlations that make electrons heavier are left out."], "values": {"plasma_frequency_eV": 4.91, "rms_fermi_velocity_1e5_m_per_s": 9.85, "resistivity_times_mean_free_path_1e-16_ohm_m2": 20.9, "lowest_plasma_frequency_eV": 3.84, "highest_plasma_frequency_eV": 5.86, "resistivity_times_mean_free_path_along_best_axis_1e-16_ohm_m2": 15.7, "resistivity_times_mean_free_path_along_worst_axis_1e-16_ohm_m2": 30.2}, "structure": {"cell": {"a": 5.229, "b": 3.979, "c": 7.82, "beta": 104.01}, "sites": [["Mg", "2e", 0.1994, 0.25, 0.4306], ["Mg", "2e", 0.7043, 0.25, 0.9319], ["Ga", "2e", 0.622, 0.25, 0.2921], ["Ge", "2e", 0.1327, 0.25, 0.7917]], "relaxed_in": "r²SCAN", "starting_structure": "a calculated one from the Alexandria database"}, "ground_state": {"method": "r²SCAN", "program": "dft", "energy_above_hull_meV_per_atom": 80, "magnetic_order": "none"}, "notes_on_the_results": {"notes": ["The plasma frequency is 5.86 eV along [101], 4.82 along b and 3.84 at 23° from a, with a root mean square of 4.91. On their own k-mesh, these sums have 0.19 states per eV and atom at the Fermi level.", "The resistivity times λ is 15.7 × 10⁻¹⁶ Ω m² along [101], 21.3 along b and 30.2 at 23° from a, with a harmonic mean of 20.9."]}, "run_times": {"this_property": ["r²SCAN single point with band energies, 5 runs (8 atoms, 288 k-points): from 4 s (bands at 140 k-points) to 24 s (bands at 384 k-points) on 16 vCPUs, summing to 62 s.", "BoltzTraP2, band interpolation and Boltzmann transport, 3 runs (8 atoms, 5 bands): from 9 s (140 irreducible k-points) to 14 s (944 irreducible k-points) on 4 vCPUs (AMD EPYC), summing to 35 s.", "Together these used 19 vCPU-minutes."]}}